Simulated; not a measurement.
{"formula": "PdGeTe3", "space_group": "C2/m", "property": "effective masses", "method": {"name": "r²SCAN+rVV10 without spin–orbit coupling or phonons, as the bare bands' conductivity masses, averaged over each edge's carriers at 300 K", "program": "The DFT code and BoltzTraP2 26.3.1"}, "notes": ["A carrier's mass is the harmonic mean over directions.", "The distance to the next band is the least at one k-point, among the states within 0.1 eV of the edge.", "Spin–orbit coupling on its heavy atoms can change the masses markedly.", "Coordinates of k are in the reciprocal axes of the conventional cell.", "The remaining notes are on the crystal's structure and ground state.", "Without spin–orbit coupling, a narrow gap in r²SCAN+rVV10 of a compound of Sb, Te, Hg or Tl can be too wide as well as too narrow."], "caution": "Some of these results are doubtful; see the notes after them.", "structure": {"cell": {"a": 15.896, "b": 3.938, "c": 9.96, "beta": 104.41}, "sites": [["Pd", "4i", 0.1203, 0, 0.4692], ["Ge", "4i", 0.4112, 0, 0.1941], ["Te", "4i", 0.1322, 0, 0.979], ["Te", "4i", 0.3097, 0, 0.3638], ["Te", "4i", 0.4207, 0, 0.7083]], "relaxed_in": "r²SCAN+rVV10", "starting_structure": "a calculated one from the Alexandria database"}, "values": {"electron_mass_mₑ": 0.33, "electron_masses_by_direction_mₑ": {"at 2° from c": 0.22, "along b": 0.32, "at 2° from the normal to the bc plane": 0.71}, "electron_density_of_states_mass_mₑ": 0.49, "effective_density_of_conduction_states_at_300_K_per_cm3": 8.7e+18, "conduction_bottom_at": "near k = (0.15, 0, 0.48)", "distance_to_the_next_conduction_band_eV": 0.97, "hole_mass_mₑ": 0.85, "hole_masses_by_direction_mₑ": {"at 8° from [101]": 0.44, "at 18° from [10−1]": 1.3, "along b": 2.0}, "hole_density_of_states_mass_mₑ": 1.3, "effective_density_of_valence_states_at_300_K_per_cm3": 3.9e+19, "valence_top_at": "near k = (0.15, 0, 0.39)", "distance_to_the_next_valence_band_eV": 0.39}, "ground_state": {"method": "r²SCAN+rVV10", "program": "dft", "energy_above_hull_meV_per_atom": 82, "magnetic_order": "none"}, "notes_on_the_results": {"notes": ["With spin–orbit coupling the valence top is at Γ, so the holes' masses may differ from these.", "The gap of these bands, 0.28 eV, is well under HSE06's with spin–orbit coupling, 0.53, so a light band's mass is probably too light.", "The remaining notes are on the crystal's structure and ground state.", "The crystal's relaxation moved far from the starting structure."], "on_the_method": {"known_error": "These bands' gap is far from HSE06's, which our tests don't cover, and a light band's mass can then be off by a factor of two or more."}}, "run_times": {"this_property": ["r²SCAN+rVV10 single point with band energies, 6 runs (10 atoms, 96 k-points): from 13 s (bands at 60 k-points) to 38 s (bands at 320 k-points) on 16 vCPUs (AMD EPYC), summing to 2.4 min.", "r²SCAN+rVV10 single point with band energies (10 atoms, 96 k-points, bands at 2 k-points): 17 s on 4 vCPUs (AMD EPYC).", "BoltzTraP2, band interpolation and Boltzmann transport (10 atoms, 5 bands, 676 irreducible k-points): 22 s on 4 vCPUs (Intel Xeon).", "Together these used 40 vCPU-minutes."]}}